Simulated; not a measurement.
{"formula": "Fe2O3", "space_group": "Pna2_1", "property": "piezoelectric response", "method": {"name": "r²SCAN+U (U = 2.5 eV on Fe), from the Berry phases and stresses of strained cells, the Born charges and the vibrations at Γ, at 0 K, with those charges from Berry phases, and with the electronic permittivity in HSE06, in its magnetic order", "program": "dft", "known_error": "In our tests of r²SCAN on three crystals like wurtzite, d₃₃ was 2 to 20% from the measured one, and a soft crystal's coefficients, or those whose electrons' and atoms' parts largely cancel, can be much further off; none of those tests was on a magnet."}, "notes": ["Perturbation theory here doesn't take r²SCAN with spin, so the electronic permittivity, on which k² and g rest in part, is HSE06's. In our tests HSE06's electronic permittivity was 5% below the measured one in MnO, and 7 to 25% below PBEsol+U's in four oxides.", "The coefficients are the independent ones of one domain, in Voigt's notation, with x along a and y in the plane of a and b. e is for a held strain, and d for a free crystal.", "The remaining notes are on the crystal's structure and ground state.", "A real form can lie above another if it is made at high pressure or temperature. DFT can also misrank two forms, as r²SCAN puts rutile above anatase, and hcp Co above bcc.", "In our tests on oxides, the gap in r²SCAN with a U missed measured ones by 0.5 eV on average, and was about as often too wide as too narrow.", "r²SCAN+U can choose the wrong magnetic order, or give one to a crystal that really has none."], "caution": "The crystal's structure or ground state is in some doubt; see the notes after the results.", "structure": {"cell": {"a": 5.096, "b": 8.803, "c": 9.523}, "sites": [["Fe", "4a", 0.185, 0.1493, 0], ["Fe", "4a", 0.1841, 0.4665, 0.2045], ["Fe", "4a", 0.1939, 0.8404, 0.1932], ["Fe", "4a", 0.1985, 0.1523, 0.4177], ["O", "4a", 0.0143, 0.0131, 0.5705], ["O", "4a", 0.0232, 0.6734, 0.0741], ["O", "4a", 0.0311, 0.3313, 0.0655], ["O", "4a", 0.1491, 0.8319, 0.8303], ["O", "4a", 0.1499, 0.5024, 0.8011], ["O", "4a", 0.152, 0.1616, 0.8045]], "relaxed_in": "r²SCAN+U (U = 2.5 eV on Fe)", "starting_structure": "a measured one from the Crystallography Open Database"}, "values": {"largest_longitudinal_e_C_per_m2": 0.68, "largest_longitudinal_d_pC_per_N": 5.0, "largest_shear_d_pC_per_N": 9.3, "size_of_hydrostatic_d_pC_per_N": 0.8, "largest_longitudinal_g_mV_m_per_N": 28.2, "largest_thickness_coupling_k2_percent": 1.1, "largest_shear_thickness_coupling_k2_percent": 2.1, "largest_clamped_film_e31f_C_per_m2": 0.66, "largest_harvesting_figure_GPa": 2.7, "e_C_per_m2": {"e15": -0.47, "e24": -0.22, "e31": -0.09, "e32": 0.29, "e33": -0.68}, "d_pC_per_N": {"d15": -9.3, "d24": -3.3, "d31": 0.1, "d32": 3.6, "d33": -4.6}, "elastic_constants_GPa": {"C11": 305, "C12": 141, "C13": 141, "C22": 257, "C23": 144, "C33": 264, "C44": 67.4, "C55": 50.9, "C66": 81.4}}, "ground_state": {"method": "r²SCAN+U", "program": "dft", "energy_above_hull_meV_per_atom": 34, "magnetic_order": "ferrimagnetic"}, "notes_on_the_results": {"notes": ["The longitudinal e is largest in size along c, at −0.68 C/m². Of that, +0.28 comes from the electrons with the atoms held, and −0.96 from the atoms' shifts, to which the vibration at 201 cm⁻¹ (56% O and 44% Fe, by kinetic energy) gives −0.49.", "A plate's most nearly longitudinal thickness vibration has a coupling k² of up to 1.1%, with the plate's normal along c. Along it, the static permittivity with the cell held is 18.5, and the stiffness against stretching is 264 GPa. A shear thickness vibration's k² is up to 2.1%, with the normal along a. Its motion is along (x, y, z) = (0.00, 0.00, 1.00), with an e of 0.47 C/m² in size and a stiffness at zero field of 50.9 GPa. The static permittivity along that normal is 23.1.", "In a film that its substrate holds in the plane, the transverse coefficient e₃₁,f, which is the charge on its faces for a stretch in the plane, is up to 0.66 C/m² in size, with the film's normal along c. With that normal, e₃₁,f is +0.66 C/m² for a stretch along (x, y, z) = (0.00, 1.00, 0.00), against +0.27 for one across that. Of the +0.66, −0.26 comes from the electrons with the atoms held, and +0.92 from the atoms' shifts, to which the vibration at 201 cm⁻¹ (56% O and 44% Fe, by kinetic energy) gives +0.86. The harvesting figure e₃₁,f²/ε is up to 2.7 GPa, with the normal along c, where the film's relative permittivity is 18.7.", "In size, the largest longitudinal d is 5.0 pC/N, along (x, y, z) = (0.57, 0.00, 0.82). The largest voltage coefficient g of a plate with electrodes on its faces, which is d over the free crystal's permittivity, both along its normal, is 28.2 mV m/N, along (x, y, z) = (0.41, 0.00, 0.91). The largest shear coefficient of any cut is 9.3 pC/N in size, with the field along a, and the shear in a plane that contains the field. The hydrostatic coefficient, which is the polarisation that an equal pressure on all sides gives, is 0.8 pC/N in size. For a field along the polar axis, in whichever sense gives the larger result, the least of the three principal strain coefficients is −3.6 pC/N.", "For comparison, the crystal was relaxed again and calculated wholly in PBEsol, with a U of 3.5 eV on Fe. Its volume there is 0.8% smaller. That gives a largest longitudinal e of 0.64 C/m² and d of 5.7 pC/N. That relaxation, and any run in PBEsol with phonons or Berry phases, count in this record's times, but not in its values.", "The remaining notes are on the crystal's structure and ground state.", "The crystal lies 34 meV per atom above another structure of this formula, a measured one (COD 2101167) in space group R-3c.", "A non-collinear magnetic order, of which none was calculated, is likely to be lower."]}, "run_times": {"this_property": ["r²SCAN+U finite-difference Γ-point phonons with their ground state (40 atoms, 54 k-points, spin-polarised): 90 min on 16 vCPUs (AMD EPYC).", "r²SCAN+U single point with Berry-phase polarisation, 68 runs (40 atoms, spin-polarised): from 3.5 min (45 k-points) to 9.5 min (72 k-points) on 16 vCPUs (AMD EPYC), summing to 8.9 h.", "HSE06 single point (40 atoms, 12 k-points, spin-polarised): 1.8 min on 16 vCPUs (AMD EPYC).", "HSE06 DFPT permittivity and Born charges with their ground state (40 atoms, 12 k-points, spin-polarised): 32 min on 32 vCPUs (AMD EPYC).", "PBEsol+U single point (40 atoms, 24 k-points, spin-polarised): 42 s on 4 vCPUs (AMD EPYC).", "PBEsol+U single point (40 atoms, 90 k-points, spin-polarised): 47 s on 16 vCPUs (AMD EPYC).", "PBEsol+U relaxation (40 atoms, 24 k-points, spin-polarised, 5 steps): 36 s on 16 vCPUs (AMD EPYC).", "PBEsol+U single point with band energies, 2 runs (40 atoms, 90 k-points, spin-polarised): 64 s (bands at 37 k-points) and 69 s (bands at 26 k-points) on 16 vCPUs (AMD EPYC).", "PBEsol+U DFPT Γ-point phonons, permittivity and Born charges with their ground state (40 atoms, 54 k-points, 96-point k-mesh for the field's response in a reduced basis, spin-polarised): 1.7 h on 32 vCPUs (AMD EPYC).", "PBEsol+U single point with Berry-phase polarisation, 7 runs (40 atoms, 112 k-points, spin-polarised): 6.6 to 8.2 min each on 16 vCPUs (AMD EPYC), summing to 52 min.", "Together these used 253 vCPU-hours."]}}